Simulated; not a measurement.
{"formula": "SrS", "space_group": "Fm-3m", "property": "large polarons", "method": {"name": "r²SCAN+rVV10, by Fröhlich's model and Feynman's solution of it, from the band masses, the Born charges and the vibrations at Γ, with the response to a field in r²SCAN", "program": "dft", "known_error": "In our tests on six simple semiconductors and halides, the electrons' coupling lay within 20% of the value that follows from measurements in five (listed by Devreese, arXiv:cond-mat/0004497) and was half of it in CuCl (whose measured phonon we took from memory), and holes, edges of d or f bands and compounds of Pb, Bi or Po weren't tested."}, "notes": ["Masses are in electron masses, at the polar phonons' energy from each band edge, and α is the Fröhlich coupling. The model leaves out short-range forces, which can trap a carrier whatever its α.", "The remaining notes are on the crystal's structure and ground state.", "The gap in r²SCAN+rVV10 is typically 20 to 30% too narrow, by our tests."], "structure": {"cell": {"a": 6.017}, "sites": [["Sr", "4a", 0, 0, 0], ["S", "4b", 0.5, 0.5, 0.5]], "relaxed_in": "r²SCAN+rVV10", "starting_structure": "a measured one from the Crystallography Open Database"}, "values": {"electron_frohlich_coupling": 1.75, "electron_polaron_binding_meV": 65, "electron_polaron_mass_m_e": 0.6, "hole_frohlich_coupling": 2.35, "hole_polaron_binding_meV": 88, "hole_polaron_mass_m_e": 1.5, "mean_longitudinal_polar_phonon_meV": 36}, "ground_state": {"method": "r²SCAN+rVV10", "program": "dft", "energy_above_hull_meV_per_atom": 0, "magnetic_order": "none"}, "notes_on_the_results": {"notes": ["ε∞ is 4.29 and ε₀ is 10.2, and 1/ε∞ − 1/ε₀, as a mean over directions, is 0.135. The longitudinal polar modes that screen most lie at about 36 meV.", "Electrons, at X: the conductivity mass is 0.41, and α uses ⟨√m⟩² = 0.45. Summed over the polar modes, α is 1.75, and with a mean phonon of 36 meV the length √(ħ/2mω) is 15.2 Å. The polaron is bound by 65.2 meV, and its mass is 0.60. With the band's anisotropy, the coupling is taken to add to the polaron's mass as α = 1.95 would in a round band. By direction and band, the masses run from about 0.31 to 1.2 or more, so one mass stands for them only roughly.", "Holes, at Γ: the conductivity mass is 0.90, and α uses ⟨√m⟩² = 0.81, over 3 bands. Summed over the polar modes, α is 2.35, and with a mean phonon of 36 meV the length √(ħ/2mω) is 11.4 Å. The polaron is bound by 88.1 meV, and its mass is 1.5. The bands' mixing, which is left out, would make the polaron heavier. By direction and band, the masses run from about 0.24 to 1.7 or more, so one mass stands for them only roughly."]}, "run_times": {"this_property": ["r²SCAN+rVV10 finite-difference Γ-point phonons with their ground state (2 atoms, 6×6×6 k-mesh): 28 s on 4 vCPUs (Intel Xeon).", "r²SCAN DFPT permittivity and Born charges with their ground state (2 atoms, 6×6×6 k-mesh, 6×6×6 k-mesh for the field's response in a reduced basis): 9 s on 4 vCPUs (Intel Xeon).", "r²SCAN+rVV10 single point with band energies, 2 runs (2 atoms, 6×6×6 k-mesh): 2 s (bands at 56 k-points) and 2 s (bands at 49 k-points) on 4 vCPUs (AMD EPYC).", "Together these used 2.7 vCPU-minutes."]}}